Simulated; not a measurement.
{"formula": "Sc5NbCo6", "space_group": "Immm", "property": "magnetocrystalline anisotropy and orbital moments", "method": {"name": "r²SCAN with spin–orbit coupling, in the projected form, by second variation, summed by tetrahedra, without the spins' canting", "program": "dft", "known_error": "On 20 ferromagnetic metals in our tests, given their measured structures and orders, it had the measured easy direction for 16 and the anisotropy constant within a factor of two for 10, but another order can reverse its sign. r²SCAN has no unique form for spins that can tilt. On 60 random magnets with small cells, in the DFT code but with smearing, older PAW data and coarser k-meshes, the spin–orbit part in its multicollinear form, which we trust less, differed from the projected form's by a median of 21%, and had the other sign for 6."}, "notes": ["The anisotropy is for 0 K, and includes the dipolar energy. We haven't tested the orbital moments against measurements.", "An element's sites are numbered as they come in the structure.", "The remaining notes are on the crystal's structure and ground state.", "r²SCAN can give a metal moments that are too large, or that the real one lacks, and can choose the wrong order."], "caution": "Some of these results are doubtful; see the notes after them.", "values": {"anisotropy_constant_MJ_per_m3": 0.0082, "anisotropy_energy_meV_per_magnetic_atom": 0.0016, "easy_axis": "c", "hard_axis": "a", "direction_is_clear_of_the_k_point_error": true, "spin_magnetisation_T": 0.17, "orbital_moments_μB": {"spins along c": {"Sc1": -0.011, "Sc2": -0.01, "Sc3": -0.008, "Nb": -0.003, "Co1": 0.044, "Co2": 0.04}, "spins along b": {"Sc1": -0.009, "Sc2": -0.011, "Sc3": -0.007, "Nb": -0.005, "Co1": 0.041, "Co2": 0.041}}}, "structure": {"cell": {"a": 4.421, "b": 6.257, "c": 13.279}, "sites": [["Sc", "2a", 0, 0, 0], ["Sc", "4i", 0, 0, 0.3307], ["Sc", "4j", 0.5, 0, 0.1658], ["Nb", "2d", 0.5, 0, 0.5], ["Co", "4h", 0, 0.2329, 0.5], ["Co", "8l", 0, 0.2586, 0.1607]], "relaxed_in": "r²SCAN", "starting_structure": "a calculated one from the Alexandria database"}, "ground_state": {"method": "r²SCAN", "program": "dft", "energy_above_hull_meV_per_atom": 0, "magnetic_order": "ferromagnetic"}, "notes_on_the_results": {"notes": ["Spin–orbit coupling is added to the collinear state by second variation. In r²SCAN the spin moments within atomic spheres are Sc1 −0.31, Sc2 −0.32, Sc3 −0.34, Nb −0.37, Co1 1.24, Co2 1.21 μB. The magnetic atoms are taken to be those of Co1 and Co2.", "The easiest direction is c. Spins along b cost 0.0016 meV per magnetic atom more, and along a, the hardest, 0.0098. The barrier between the first two is K = 0.0082 MJ/m³, to within about 0.0035 from the k-points and how they are summed.", "In meV per magnetic atom, the energy along b less that along c is made of +0.0015 from spin–orbit coupling in second variation with smearing, +0.0001 from removing the smearing and +0.0000 from the dipolar fields between the atoms (without a sample's shape). Half the change in each element's spin–orbit energy is Sc +0.0007, Nb +0.0045, Co −0.0040. That splits what two elements cause together equally between them, and would add up to the first part if second order were exact.", "Orbital moments are means over a site's atoms, projected on orthogonalised (Löwdin) atomic orbitals, in second variation, and positive where parallel to the atom's spin.", "The anisotropy field 2|K|/M would be 0.117 T and the hardness 0.58, but no field, magnetic hardness or energy product is given as a value where μ₀M is under 0.2 T.", "The elements' parts nearly cancel, so second variation may be far off a self-consistent result.", "The dipolar part is summed over the spin density of the run without spin–orbit coupling. It leaves out each atom's field on itself, taking an atom to be all the points that lie nearest to it.", "In its projected form, r²SCAN sees the spin density only along the direction that is being tested, so a tilt of the spins away from that direction has no exchange field. Symmetry lets the spins cant when they lie along some of these directions. The projected form leaves out the energy of that canting, which can exceed the whole anisotropy, and reverse its sign.", "The finest k-mesh has 1,944 points. The directions' energies are summed on it by tetrahedra, which have no smearing but converge more slowly with the k-mesh. The density, the spin and orbital moments and the elements' shares have a Gaussian smearing of 0.1 eV. The PAW data and the cutoff, of 561 eV, are the defaults of the DFT code."]}, "run_times": {"this_property": ["r²SCAN single point (12 atoms, 243 k-points, spin-polarised): 43 s on 4 vCPUs (Intel Xeon).", "NumPy and SciPy, dipolar sum over the spin density: 7 s on 4 vCPUs (Intel Xeon).", "r²SCAN single point with force-theorem magnetic anisotropy, continued from the converged state (12 atoms, 243 k-points, 1,944-point k-mesh for the non-self-consistent bands, spin-polarised): 6.3 min on 4 vCPUs (Intel Xeon).", "Together these used 29 vCPU-minutes."]}}